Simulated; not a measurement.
{"formula": "AgGeNbO5", "space_group": "C2/c", "property": "relaxed structure and formation energy", "method": {"name": "r²SCAN", "program": "dft", "known_error": "On oxides and halides in our tests, it missed measured formation enthalpies by 0.07 eV per atom and volumes by 1% on average. Its competing phases and elements may have used any of our builds. Put on one zero, their energies agreed within 0.13 meV per atom in nine of ten, but about one magnetic run in fifty ended in another state."}, "notes": ["A learned potential took the relaxation's first steps, and DFT finished it. No distortion of lower symmetry was looked for, except any that an order of spins or orbitals brings, so the crystal may be unstable against one.", "The hull is built from a list of measured and predicted phases of these elements, in the same method. Most of those were relaxed by a learned potential and then loosely by DFT, which in a few left the potential's cell as it was.", "In our tests the cohesive energies of 22 transition metals missed by 0.4 eV per atom on average, and a compound carries its elements' errors in proportion.", "A label such as O1 counts that element's sites, in the structure's order.", "Our list of phases has no other structure of this formula, so none was compared.", "r²SCAN puts Cu's and Ag's filled d levels too high, so such a compound's gap is typically 0.8 to 1.5 eV too narrow, and can close."], "values": {"formation_energy_eV_per_atom": -1.966, "energy_above_hull_meV_per_atom": 25, "cohesive_energy_eV_per_atom": 5.39, "band_gap_eV": 2.11, "gap_is_direct": false, "least_direct_gap_eV": 2.2, "density_g_per_cm3": 5.59, "volume_Å3_per_atom": 13.13, "magnetic_order": "none", "dimensions_of_bonding": 3, "is_polar": false, "nearest_neighbours_Å": {"Ge–O": 1.75, "Nb–O": 1.95, "Ag–O": 2.4}, "neighbours": {"Ag": "7 O at 2.40 to 2.76 Å", "Ge": "4 O at 1.75 Å [GeO₄ tetrahedron, angles 105 to 111°]", "Nb": "6 O (2 at 1.95, 2 at 1.98 and 2 at 2.02 Å) [NbO₆ octahedron]", "O1": "2 Nb at 1.95 Å (146° apart) and 1 Ag at 2.40 Å", "O2": "1 Ge at 1.75 Å, 1 Nb at 2.02 Å (Ge–O–Nb 129°) and 2 Ag at 2.52 and 2.76 Å", "O3": "1 Ge at 1.75 Å, 1 Nb at 1.98 Å (Ge–O–Nb 145°) and 1 Ag at 2.57 Å"}, "shortest_distances_of_other_pairs_Å": {"Ag–Ge": 3.23, "Ge–Nb": 3.4, "Ag–Nb": 3.5, "Nb–Nb": 3.73}, "lowest_mixture_of_other_formulas": [{"formula": "AgNbO3", "space_group": "C2/m", "share_of_atoms": 0.625, "formation_energy_eV_per_atom": -2.095, "structure_is_by_analogy": true}, {"formula": "GeO2", "space_group": "P4_2/mnm", "share_of_atoms": 0.375, "formation_energy_eV_per_atom": -1.818, "structure_is_from": "the Materials Project"}], "energy_above_that_mixture_meV_per_atom": 25}, "structure": {"cell": {"a": 6.872, "b": 9.044, "c": 7.458, "beta": 114.95}, "sites": [["Ag", "4e", 0, 0.3287, 0.25], ["Ge", "4e", 0, 0.6853, 0.25], ["Nb", "4a", 0, 0, 0], ["O", "4e", 0, 0.0629, 0.25], ["O", "8f", 0.0988, 0.2029, 0.6147], ["O", "8f", 0.1987, 0.4327, 0.9109]], "relaxed_in": "r²SCAN", "before_relaxation": {"source": "a calculated one from the Alexandria database", "space_group": "C2/c", "cell": {"a": 7.116, "b": 9.102, "c": 7.621, "beta": 115.75}, "sites": [["Ag", "4e", 0, 0.3255, 0.25], ["Ge", "4e", 0, 0.6813, 0.25], ["Nb", "4a", 0, 0, 0], ["O", "4e", 0, 0.0609, 0.25], ["O", "8f", 0.087, 0.2071, 0.609], ["O", "8f", 0.1992, 0.4396, 0.9022]]}}, "notes_on_the_results": {"notes": ["Through its 7 O, Ag shares edges with 2 Ag, 1 Ge and 4 Nb, and corners with 4 Ge. Through its 4 O, Ge shares an edge with 1 Ag, and corners with 4 Ag and 4 Nb. Through its 6 O, Nb shares edges with 4 Ag, and corners with 4 Ge and 2 Nb (Nb–O–Nb 146°).", "The formation energy is relative to fcc Ag, diamond Ge, bcc Nb and O₂ molecules.", "The AgNbO₃ in the mixture lies 15 meV per atom below a measured form, which is in space group Pbcm (COD 1100916).", "No moments survive from a start with parallel spins.", "The band gap is indirect, from a point near k = (0, 0.57, 0) to Γ. The least direct gap lies at a point near k = (0, 0.12, 0). Here k is in the reciprocal axes of the conventional cell."]}, "run_times": {"relaxation_and_ground_state": ["The learned potential PET-MAD, first guess at the structure, which DFT may not use (16 atoms): 18 s on 4 vCPUs (AMD EPYC).", "r²SCAN single point (16 atoms, 45 k-points, spin-polarised): 14 s on 4 vCPUs (AMD EPYC).", "r²SCAN single point (16 atoms, 175 k-points): 11 s on 16 vCPUs (AMD EPYC).", "r²SCAN relaxation (16 atoms, 45 k-points, 7 steps): 9 s on 16 vCPUs (AMD EPYC).", "r²SCAN single point with band energies (16 atoms, 45 k-points, bands at 117 k-points): 9 s on 16 vCPUs (AMD EPYC).", "r²SCAN single point with band energies, 2 runs (16 atoms, 45 k-points): 10 s (bands at 24 k-points) and 13 s (bands at 15 k-points) on 4 vCPUs (AMD EPYC).", "Together these used 11 vCPU-minutes."]}}